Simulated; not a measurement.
{"formula": "LiZr3In4", "space_group": "P4/mmm", "property": "Bader charges", "method": {"name": "r²SCAN, with Bader's analysis of the density", "program": "our DFT code", "known_error": "In our tests on over 100 crystals, our DFT code's and VASP's mean charges of an element differed by 0.01 e in the median, and by about 0.3 e at most, in perchlorates, where our DFT code's match a calculation with all the electrons."}, "notes": ["A Bader charge is not an oxidation state: in a salt it's usually smaller, and in an alloy it also counts how the atoms share the space.", "Our own script averages the atoms' charges, and gives any maximum of the density on a bond between two like atoms of a non-metal or metalloid to those atoms.", "Electrons between the atoms, as in an electride, count as an atom's unless the density has a maximum there."], "values": {"mean_charges_e": {"Li": 0.84, "Zr": 0.88, "In": -0.87}, "mean_basin_volumes_Å3": {"Li": 3.5, "Zr": 18.6, "In": 27.1}}, "structure": {"cell": {"a": 3.217, "c": 16.198}, "sites": [["Li", "1a", 0, 0, 0], ["Zr", "1b", 0, 0, 0.5], ["Zr", "2g", 0, 0, 0.2347], ["In", "2h", 0.5, 0.5, 0.1041], ["In", "2h", 0.5, 0.5, 0.3675]], "relaxed_in": "r²SCAN", "starting_structure": "a calculated one from the Alexandria database"}, "ground_state": {"method": "r²SCAN", "program": "our DFT code", "energy_above_hull_meV_per_atom": 4, "magnetic_order": "none"}, "run_times": {"this_property": ["Our DFT code, r²SCAN single point with Bader charges (8 atoms, 484 k-points): 14 s on 4 vCPUs (Intel Xeon)."]}}